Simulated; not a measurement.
{"material": "RhZn", "space_group": "Pm-3m (221)", "method": "Plane-wave PAW DFT in our DFT code, on a perfect, fully ordered crystal, which may really be disordered, or stable only at another pressure or temperature. The main method, r²SCAN, relaxed it at 0 K within its space group, and searched its primitive cell for a lower electronic or magnetic state. Its Fermi surface is in r²SCAN, PBEsol, LAK (the meta-GGA of Lebeda, Aschebrock and Kümmel), HSE06 and r²SCAN with spin–orbit coupling, all from that structure and any moments, with no further search. Spin–orbit coupling is left out unless it's named. The interpolated bands were cut into sheets at a row of energies, for a thermal mean at 295 K, and Chambers's formula was summed over the electrons' semiclassical orbits on them, without magnetic breakdown. Except in any section on phonons, the scattering isn't calculated. Every state is assumed to have either the same mean free path λ or the same relaxation time, whose size then cancels from the weak-field Hall coefficient.", "definitions": "The Hall tensor R is that of E = (R B) × J, and is negative for electrons. Its mean is a third of its trace. The Hall density is 1/|eR|, from that mean, and counts the carriers only for a single round pocket. ρλ is the resistivity times an equal path, and its mean is that of the mean conductivity. The Hall mobility is the size of the mean R over the mean resistivity, so in an anisotropic metal it mixes directions. It's left out where the anisotropy is extreme, or puts it above the mobility for every choice of axes. The ballistic conductance is per area of the named plane. x lies along a, y in the plane of a and b, and z at right angles to both.", "tests": "Our tests, as shares of a Hall tensor's largest component (or of 0.5e-10 m³/C, if that is more), for assumed scattering: in the main method, finer meshes and sheets moved about 4,000 metals' tensors at 0 K by a median 0.3%, about one in 100 by over 10%, and the worst by 56%. Our own sum over the triangles stands in for the orbits where the usual sheets failed, where ρλ differs over tenfold between directions, or where the tensors at 0 and 295 K lie very far apart. In PBEsol, VASP with BoltzTraP2 repeated 131 cells of up to 8 atoms within a median 2.5% for equal paths and 5% for equal times, though a tenth were over about 20% off, and the worst 73%. The finer settings moved the mean transverse magnetoresistance at 100 T nm by a median 0.3% of itself and up to 20%, where it's over 0.001%. HSE06's k-mesh is twice as coarse as the others', and neither it nor the phonons' meshes were tested.", "lab_check": "Our Hall coefficients missed their lab check, which was fixed beforehand for equal paths. In 15 nonmagnetic compounds at room temperature, two of them silicides and none an aluminide, the main method's differed from the measured ones by a median 59%, with one sign wrong, and 5 of 14 elements' signs were wrong too. For equal times the compounds' differed by 57%, with no sign wrong. With the phonons' own scattering they differed by 39%, with no sign wrong, in the 14 that gave a value. Most of the measurements are of films or were read off figures, and three doubtful ones were left out. Other studies of three of our worst misses, which we looked for only afterwards, differ from those used by up to tenfold and lie nearer to ours, so these figures may overstate our errors up to twofold.", "series": ["Crystals in Pm-3m with 1 Zn and 1 X in the primitive cell: Hall coefficients", "Crystals in Pm-3m with 1 Rh and 1 X in the primitive cell: Hall coefficients"], "doubts": ["Some of these results are doubtful; see the notes after them."], "with_the_phonons'_scattering": {"method": "The linearised Boltzmann equation was solved at 295 K, at each functional's own 0 K lattice and without spin–orbit coupling, with harmonic phonons and their couplings from density-functional perturbation theory. It leaves out thermal expansion, anharmonicity, defects and all other scattering. The mean free path is ρλ over the resistivity, averaged over three axes.", "by_method": {"r²SCAN": {"Hall_coefficient_1e-10_m3_C": 1.55, "resistivity_uohm_cm": 4.45, "mean_free_path_nm": 16.5, "Hall_mobility_cm2_V_s": 35.0, "cell_lengths_A": [2.986, 2.986, 2.986]}, "PBEsol": {"Hall_coefficient_1e-10_m3_C": 1.64, "resistivity_uohm_cm": 5.04, "mean_free_path_nm": 14.3, "Hall_mobility_cm2_V_s": 33.0, "cell_lengths_A": [2.973, 2.973, 2.973]}, "RPBE": {"Hall_coefficient_1e-10_m3_C": 1.65, "resistivity_uohm_cm": 5.64, "mean_free_path_nm": 13.5, "Hall_mobility_cm2_V_s": 29.0, "cell_lengths_A": [3.046, 3.046, 3.046]}}, "the_resistivity's_lab_check": "This method missed its lab check. At room temperature the main method differed from the measured phonon-limited resistivities of 10 compounds by a factor of 1.6 on average (7 too low). Studies of one compound can differ by 70%. It differed from 16 less certain values, most of which include defects' resistance, by a factor of 1.9 on average (15 too low)."}, "Hall_coefficient_at_295_K_for_assumed_scattering_1e-10_m3_C": {"r²SCAN": {"equal_mean_free_paths": 1.59, "equal_relaxation_times": 1.44}, "PBEsol": {"equal_mean_free_paths": 1.66, "equal_relaxation_times": 1.51}, "LAK": {"equal_mean_free_paths": 1.58, "equal_relaxation_times": 1.4}, "HSE06": {"equal_mean_free_paths": 1.35, "equal_relaxation_times": 1.19}, "r²SCAN with spin–orbit coupling": {"equal_mean_free_paths": 1.65, "equal_relaxation_times": 1.49}}, "its_mean_for_equal_paths": {"sign": "All 5 methods with a value have it positive, though they share that assumption.", "range_across_methods_1e-10_m3_C": 0.31, "as_percent_of_their_mean_size": 20.0}, "from_that_mean": {"r²SCAN": {"sign": "as of holes", "Hall_density_1e22_per_cm3": 3.93, "Hall_density_per_atom": 0.523, "Hall_mobility_for_each_nm_of_path_cm2_V_s": 2.16}, "PBEsol": {"sign": "as of holes", "Hall_density_1e22_per_cm3": 3.76, "Hall_density_per_atom": 0.501, "Hall_mobility_for_each_nm_of_path_cm2_V_s": 2.28}, "LAK": {"sign": "as of holes", "Hall_density_1e22_per_cm3": 3.96, "Hall_density_per_atom": 0.527, "Hall_mobility_for_each_nm_of_path_cm2_V_s": 2.14}, "HSE06": {"sign": "as of holes", "Hall_density_1e22_per_cm3": 4.64, "Hall_density_per_atom": 0.617, "Hall_mobility_for_each_nm_of_path_cm2_V_s": 1.84}, "r²SCAN with spin–orbit coupling": {"sign": "as of holes", "Hall_density_1e22_per_cm3": 3.79, "Hall_density_per_atom": 0.505, "Hall_mobility_for_each_nm_of_path_cm2_V_s": 2.25}}, "by_band_in_r²SCAN_for_equal_paths": {"about": "The bands near the Fermi level, upwards in energy, but for those with next to no part. Two that a screw axis sticks together on a face of the zone count as one.", "bands": [{"percent_of_the_conductivity": 8.6, "part_of_the_mean_Hall_coefficient_1e-10_m3_C": 0.267}, {"percent_of_the_conductivity": 35.6, "part_of_the_mean_Hall_coefficient_1e-10_m3_C": 0.656}, {"percent_of_the_conductivity": 55.8, "part_of_the_mean_Hall_coefficient_1e-10_m3_C": 0.666}]}, "magnetoresistance": {"about": "The rise of the resistivity in a field, in % and to no finer than 0.001, for equal paths. It depends only on the field times the path. A mean is over fields and currents along x, y and z. These values have no lab check.", "transverse_mean": {"r²SCAN": {"100 T nm": 0.19, "1000 T nm": 8.7}, "PBEsol": {"100 T nm": 0.22, "1000 T nm": 9.2}, "LAK": {"100 T nm": 0.2, "1000 T nm": 8.8}, "HSE06": {"100 T nm": 0.3, "1000 T nm": 12.0}, "r²SCAN with spin–orbit coupling": {"100 T nm": 0.17, "1000 T nm": 8.8}}, "longitudinal_mean": {"r²SCAN": {"100 T nm": 0.071, "1000 T nm": 1.9}, "PBEsol": {"100 T nm": 0.076, "1000 T nm": 1.9}, "LAK": {"100 T nm": 0.075, "1000 T nm": 2.0}, "HSE06": {"100 T nm": 0.091, "1000 T nm": 2.2}, "r²SCAN with spin–orbit coupling": {"100 T nm": 0.046, "1000 T nm": 1.6}}}, "Fermi_surface": {"r²SCAN": {"rho_lambda_1e-16_ohm_m2": 7.35, "mean_speed_1e5_m_s": 7.97, "ballistic_conductance_1e15_S_m2": {"(001)": 1.05, "(110)": 1.01, "(111)": 1.01}}, "PBEsol": {"rho_lambda_1e-16_ohm_m2": 7.26, "mean_speed_1e5_m_s": 7.43, "ballistic_conductance_1e15_S_m2": {"(001)": 1.06, "(110)": 1.02, "(111)": 1.03}}, "LAK": {"rho_lambda_1e-16_ohm_m2": 7.35, "mean_speed_1e5_m_s": 8.08, "ballistic_conductance_1e15_S_m2": {"(001)": 1.05, "(110)": 1.01, "(111)": 1.01}}, "HSE06": {"rho_lambda_1e-16_ohm_m2": 7.33, "mean_speed_1e5_m_s": 9.63, "ballistic_conductance_1e15_S_m2": {"(001)": 1.06, "(110)": 1.01, "(111)": 1.01}}, "r²SCAN with spin–orbit coupling": {"rho_lambda_1e-16_ohm_m2": 7.3, "mean_speed_1e5_m_s": 7.74, "ballistic_conductance_1e15_S_m2": {"(001)": 1.06, "(110)": 1.01, "(111)": 1.02}}}, "at_0_K": {"Hall_coefficient_1e-10_m3_C": {"r²SCAN": {"equal_mean_free_paths": 1.59, "equal_relaxation_times": 1.45}}, "largest_change_of_a_component_with_finer_meshes_and_sheets_in_r²SCAN": {"equal_mean_free_paths": {"1e-10_m3_C": 0.001, "percent_of_the_largest_component": 0.1}, "equal_relaxation_times": {"1e-10_m3_C": 0.001, "percent_of_the_largest_component": 0.1}}}, "copper_calculated_likewise": {"Hall_coefficient_at_295_K_1e-10_m3_C": {"with_the_phonons'_scattering": {"r²SCAN": -0.399, "PBEsol": -0.389, "RPBE": -0.477}, "equal_mean_free_paths": {"r²SCAN": -0.357, "PBEsol": -0.358, "LAK": -0.35, "HSE06": -0.375}, "equal_relaxation_times": {"r²SCAN": -0.452, "PBEsol": -0.453, "LAK": -0.444, "HSE06": -0.472}}, "transverse_magnetoresistance_at_100_T_nm_percent": {"r²SCAN": 0.027, "PBEsol": 0.027, "LAK": 0.027, "HSE06": 0.028}}, "structure_in_r²SCAN": {"conventional_cell": {"lengths_A": [2.9857, 2.9857, 2.9857], "angles_deg": [90.0, 90.0, 90.0]}, "primitive_vectors_A": [[2.9857, 0.0, 0.0], [0.0, 2.9857, 0.0], [0.0, 0.0, 2.9857]], "fractional_sites": [["Rh", 0.0, 0.0, 0.0], ["Zn", 0.5, 0.5, 0.5]]}, "notes_on_the_results": {"doubts": ["In HSE06 the program warned of a possible lower state, with a gap or unpaired spins, though true metals can get that warning too. None was searched for."]}, "run_times": ["r²SCAN relaxation of the crystal, with a search for lower electronic states, in our DFT code (2 atoms): 21 s on 32 vCPUs (Intel Xeon).", "r²SCAN Fermi sheets at 295 K, with their orbits in a magnetic field, in our DFT code (2 atoms): 189 s on 16 vCPUs (Intel Xeon).", "r²SCAN Fermi sheets at 0 K, with their orbits in a magnetic field, in our DFT code, 2 runs (2 atoms): 9 to 14 s each on 16 vCPUs (AMD EPYC, Intel Xeon).", "PBEsol Fermi sheets at 295 K, with their orbits in a magnetic field, in our DFT code (2 atoms): 27 s on 16 vCPUs (AMD EPYC 9R45).", "LAK Fermi sheets at 295 K, with their orbits in a magnetic field, in our DFT code (2 atoms): 18 s on 16 vCPUs (AMD EPYC).", "HSE06 Fermi sheets at 295 K, with their orbits in a magnetic field, in our DFT code (2 atoms): 42 s on 16 vCPUs (Intel Xeon).", "r²SCAN with spin–orbit coupling Fermi sheets at 295 K, with their orbits in a magnetic field, in our DFT code (2 atoms): 29 s on 16 vCPUs (AMD EPYC).", "r²SCAN phonons and their Hall coefficient, in our DFT code (2 atoms): 253 s on 32 vCPUs (Intel Xeon).", "PBEsol relaxation of the crystal, with a search for lower electronic states, in our DFT code (2 atoms): 28 s on 32 vCPUs (Intel Xeon).", "PBEsol phonons and their Hall coefficient, in our DFT code (2 atoms): 92 s on 32 vCPUs (AMD EPYC).", "RPBE relaxation of the crystal, with a search for lower electronic states, in our DFT code (2 atoms): 20 s on 32 vCPUs (Intel Xeon).", "RPBE phonons and their Hall coefficient, in our DFT code (2 atoms): 129 s on 32 vCPUs (AMD EPYC)."]}